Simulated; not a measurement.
{"formula": "LaPtAl", "space_group": "Pbcm", "property": "optical response and colour of a metal", "method": {"name": "r²SCAN", "program": "dft", "known_error": "In our tests on 21 metals, its reflectance near 633 nm missed the measured one by 4 percentage points in the median, but by 19 to 28 in copper, TiN and AuAl₂, and in an earlier test by 38 in VN."}, "notes": ["The spectrum is that of independent particles, without local fields or spin–orbit coupling. The free electrons' damping isn't calculated, but taken as 0.1 eV. The transitions between bands are smeared by 0.1 eV, and their lifetimes, which would smooth peaks and dips, are left out.", "A reflectance is a flat surface's at normal incidence, and the colour is that of its mirror reflection in daylight. They and ε are means over polarisations. The film is free-standing and has that mean ε, and the sunlight is AM1.5G. The sphere is far smaller than the wavelength, and a value for a range is a mean over photon energy.", "r²SCAN misplaces the f levels of La, so the transitions from or to them are unreliable.", "The lowest plasmon is taken as the first energy at which ε₁ rises through zero with an ε₂ under 2, or under 5 if that zero is sharp. The strongest peak of energy loss can lie far higher. Over 8 eV ε₁ often grazes zero, so the plasmon can be many eV wide, and another zero could have counted. Its energy hasn't been tested against measurement."], "caution": "The crystal's structure or ground state is in some doubt; see the notes after the results.", "values": {"unscreened_plasma_energy_of_free_electrons_eV": 2.9, "least_unscreened_plasma_energy_over_polarisations_eV": 1.95, "polarisation_of_plasmon_and_onset": "along c", "lowest_plasmon_eV": 13.32, "interband_onset_eV": null, "reflectance_percent": {"450 nm": 53, "550 nm": 53, "633 nm": 55, "650 nm": 55}, "permittivity_at_633_nm": {"ε1": -1.8, "ε2": 19}, "interband_ε2": {"0.5 eV": 57, "0.75 eV": 45, "1 eV": 35, "1.25 eV": 33, "1.5 eV": 26, "2 eV": 19, "3 eV": 10, "5 eV": 8.8}, "plasmonic_quality_−ε1/ε2_at_633_nm": 0.09, "colour_CIELAB": {"L*": 78, "a*": 1, "b*": 1, "C*": 2}, "sunlight_absorbed_by_an_opaque_piece_percent": 43, "daylight_through_a_10_nm_film_percent": 27, "width_of_hyperbolic_range_eV": 0.0, "absorption_of_a_small_sphere_in_water_um2_per_um3": {"400 to 700 nm": 18, "700 to 1350 nm": 5.0}, "mean_interband_ε2_from_800_to_2500_nm": 38}, "structure": {"cell": {"a": 6.045, "b": 7.791, "c": 5.648}, "sites": [["La", "4d", 0.1414, 0.0931, 0.25], ["Pt", "4d", 0.3523, 0.4685, 0.25], ["Al", "4c", 0.5922, 0.25, 0]], "relaxed_in": "r²SCAN", "starting_structure": "a calculated one from the Alexandria database"}, "ground_state": {"method": "r²SCAN", "program": "dft", "energy_above_hull_meV_per_atom": 54, "magnetic_order": "none"}, "notes_on_the_results": {"notes": ["The free electrons' plasma energy is 2.90 eV (1.9 along a, 3.2 along b and 3.4 along c). The plasmon is given for light polarised along c, where the crystal conducts best. That polarisation's ε₁ first rises through zero at 0.97 eV, but with an ε₂ of 37 that is too damped to count as a plasmon. The lowest zero that is sharp, or has little loss, is the plasmon at 13.32 eV.", "For light polarised along c, the ε₂ of the transitions between bands is already over 1 at 0.3 eV, the lowest energy that is looked at, so no onset is given. A clear window, in which it stays under 1 just above the plasmon, is looked for only where the plasmon lies under 5 eV.", "At 633 nm, by axis, ε is 3.6 + 17i along a, −3.8 + 22i along b and −5.1 + 19i along c. Depending on the polarisation, it reflects 48% along a, 59% along b and 59% along c, a contrast of 11 points.", "The absorption of a small sphere of it in water has no strong, clear peak between 0.5 and 5 eV, but rises to 54 μm² per μm³ by 5 eV. The sphere's plasmon needs ε₁ near −3.5 and a small ε₂.", "From 0.3 eV, the lowest energy that is looked at, to 2.69 eV, ε₁ is negative for one polarisation and positive for another, and that is the widest of several such stretches. But to count as hyperbolic it has to be larger in size than ε₂ in both, and no such range is 0.05 eV wide. Within that stretch it comes nearest at 0.39 eV, where ε is 20 + 44i along a, −31 + 92i along b and −45 + 104i along c.", "The remaining notes are on the crystal's structure and ground state.", "The crystal lies 54 meV per atom above another structure of this formula, one from the Materials Project in space group Pnma."]}, "run_times": {"this_property": ["r²SCAN single point with independent-particle optics (12 atoms, 240 k-points, 120-point k-mesh for the optics, 212 bands, k·p interpolation between the k-points): 4.3 min on 4 vCPUs (Intel Xeon)."]}}